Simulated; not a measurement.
{"formula": "LiTlGa2Cl8", "space_group": "R-3", "property": "band gap", "method": {"name": "HSE06, without phonons or spin–orbit coupling, but for the values that name the coupling", "program": "dft", "known_error": "In our tests on ten halides of Tl or Pb, HSE06 without spin–orbit coupling missed the measured gap by 0.3 eV on average, either way."}, "notes": ["HSE06's band edges were sought on its k-mesh, at points where the ground state's bands lie at or near their edges, and where its own levels pointed to a narrower gap. So a place that symmetry doesn't fix is usually taken from those bands, and is only rough.", "The change that spin–orbit coupling makes to the gap is from HSE06 made self-consistent with it.", "In our tests on five halides of Tl or Pb, HSE06's gap with the coupling was 0.4 to 1.0 eV narrower than the measured one.", "Coordinates of k are in the reciprocal axes of the conventional cell."], "structure": {"cell": {"a": 6.198, "c": 26.451}, "sites": [["Li", "3a", 0, 0, 0], ["Tl", "3b", 0, 0, 0.5], ["Ga", "6c", 0, 0, 0.2518], ["Cl", "6c", 0, 0, 0.1693], ["Cl", "18f", -0.0067, 0.3333, 0.7237]], "relaxed_in": "r²SCAN+rVV10", "starting_structure": "a calculated one from the Alexandria database"}, "values": {"band_gap_eV": 6.21, "gap_type": "indirect", "valence_top_at": "zone-boundary point k = (0.5, 0, 0.5)", "conduction_bottom_at": "near k = (0, 0, 0.78)", "least_direct_gap_eV": 6.25, "least_direct_gap_at": "near k = (0, 0, 0.78)", "band_gap_with_spin_orbit_eV": 5.89, "least_direct_gap_with_spin_orbit_eV": 5.93}, "ground_state": {"method": "r²SCAN+rVV10", "program": "dft", "energy_above_hull_meV_per_atom": 0, "band_gap_eV": 5.31, "band_gap_with_spin_orbit_eV": 5.03, "magnetic_order": "none"}, "run_times": {"this_property": ["HSE06 single point with band energies, 2 runs (12 atoms): 14 s (16 k-points, bands at 3 k-points) and 21 s (25 k-points, bands at 4 k-points) on 16 vCPUs (Intel Xeon).", "HSE06+SOC single point with band energies (12 atoms, 16 k-points, bands at 3 k-points): 81 s on 16 vCPUs (Intel Xeon).", "Together these used 31 vCPU-minutes."]}}